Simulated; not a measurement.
{"series": "on hydroxylated α-Al₂O₃(0001), with 15.3 bridging OH per nm²: M(C₅H₅)₃ binds at O–H and loses Cp as CpH", "what_changes": "the central atom M", "about": "These values are gathered from the members' own records, and the series may have further members that aren't given here. A pair of members is compared in the methods that have both. The methods disagree on it if two put it in opposite orders, each by more than any stated margin, and it's otherwise too close to tell if one is within that margin. Signs are counted likewise. A percentage is null where the mean size is within the margin. Agreement between methods doesn't show that they're right.", "quantities": [{"quantity": "the barrier from the lowest earlier minimum on the surface to the saddle, in eV", "methods_and_checks": ["Plane-wave PAW DFT on slabs in VASP 6.6.1, with no zero-point terms. A learned potential proposed the structures, r²SCAN+rVV10 converged them, and any other method is a single point on those. This sort of step missed our check against measurements. Against 4 measured apparent activation energies, of silanes with silica's OH and of water with Al–CH₃, with zero-point terms added, r²SCAN+rVV10 was off by 0.27 eV on average (31% of their mean size), and too low in 2. On the same structures the error was 0.26 eV (30%) in HSE06-D3(BJ), 0.28 eV (33%) in rev-vdW-DF2, 0.48 eV (56%) in RPBE. Of 5 differences over 0.3 eV between those cases, r²SCAN+rVV10 had the right sign in 3, and was off by 0.45 eV (55%) on average. One reference was measured in supercritical CO₂, and one is our slope through two measured rates. No barrier of a metal precursor, or on a nitride, was checked. As a rough test of energies, one molecule's ligand exchanges in r²SCAN+rVV10 released this share of a whole cycle's measured heat, which includes the film's condensation: 72% for Al₂O₃. These checks, and any counts of repeated searches, are from calculations in our DFT code, another code. On our DFT code's structures for 81 cases, VASP's barriers and energies differed from that code's by a mean 0.016 eV in r²SCAN+rVV10 (1.4% of their mean size), by 0.009 eV or less in HSE06-D3(BJ) and RPBE (under 1%), and by 0.031 eV in rev-vdW-DF2 (3%). In the 38 quickest of 64 cases that were repeated whole, r²SCAN+rVV10's values differed by a median 0.013 eV (1%). But three of those searches ended with another path or site, and had values up to fourfold, or 1.5 eV, apart. RPBE has no dispersion term, so can put a state that dispersion binds, as it does a large adsorbed molecule, far too high. The methods' agreement is therefore also counted without it."], "members": [{"member": "La", "r²SCAN+rVV10": 1.39, "HSE06-D3(BJ)": 1.55, "rev-vdW-DF2": 1.33, "RPBE": 1.32}, {"member": "Sc", "note": "Its own record lists a doubt. Its saddle is very loose, or another motion's.", "r²SCAN+rVV10": 0.92, "HSE06-D3(BJ)": 0.98, "rev-vdW-DF2": 0.92, "RPBE": 1.78}, {"member": "Y", "r²SCAN+rVV10": 1.04, "HSE06-D3(BJ)": 1.09, "rev-vdW-DF2": 0.98, "RPBE": 2.16}], "agreement": {"margin": 0.03, "all methods but RPBE": {"on_each_member's_sign": {"agree": 3, "disagree": 0}, "on_each_pair's_order": {"agree": 3, "disagree": 0}}, "all methods": {"on_each_member's_sign": {"agree": 3, "disagree": 0}, "on_each_pair's_order": {"agree": 1, "disagree": 2}}, "HSE06-D3(BJ) against r²SCAN+rVV10": {"on_each_member's_sign": {"agree": 3, "disagree": 0}, "on_each_pair's_order": {"agree": 3, "disagree": 0}, "mean_difference": 0.09, "mean_absolute_difference_as_percent_of_the_mean_size": 8.1, "mean_absolute_difference_in_changes_between_members_as_percent_of_their_mean_size": 23.4}, "rev-vdW-DF2 against r²SCAN+rVV10": {"on_each_member's_sign": {"agree": 3, "disagree": 0}, "on_each_pair's_order": {"agree": 3, "disagree": 0}, "mean_difference": -0.04, "mean_absolute_difference_as_percent_of_the_mean_size": 3.6, "mean_absolute_difference_in_changes_between_members_as_percent_of_their_mean_size": 12.8}, "RPBE against r²SCAN+rVV10": {"on_each_member's_sign": {"agree": 3, "disagree": 0}, "on_each_pair's_order": {"agree": 1, "disagree": 2}, "mean_difference": 0.637, "mean_absolute_difference_as_percent_of_the_mean_size": 61.2, "mean_absolute_difference_in_changes_between_members_as_percent_of_their_mean_size": 253.2}}}, {"quantity": "the largest rise on the whole way from the reactants to the products, any desorption included, in eV", "methods_and_checks": ["Plane-wave PAW DFT on slabs in VASP 6.6.1, with no zero-point terms. A learned potential proposed the structures, r²SCAN+rVV10 converged them, and any other method is a single point on those. This sort of step missed our check against measurements. Against 4 measured apparent activation energies, of silanes with silica's OH and of water with Al–CH₃, with zero-point terms added, r²SCAN+rVV10 was off by 0.27 eV on average (31% of their mean size), and too low in 2. On the same structures the error was 0.26 eV (30%) in HSE06-D3(BJ), 0.28 eV (33%) in rev-vdW-DF2, 0.48 eV (56%) in RPBE. Of 5 differences over 0.3 eV between those cases, r²SCAN+rVV10 had the right sign in 3, and was off by 0.45 eV (55%) on average. One reference was measured in supercritical CO₂, and one is our slope through two measured rates. No barrier of a metal precursor, or on a nitride, was checked. As a rough test of energies, one molecule's ligand exchanges in r²SCAN+rVV10 released this share of a whole cycle's measured heat, which includes the film's condensation: 72% for Al₂O₃. These checks, and any counts of repeated searches, are from calculations in our DFT code, another code. On our DFT code's structures for 81 cases, VASP's barriers and energies differed from that code's by a mean 0.016 eV in r²SCAN+rVV10 (1.4% of their mean size), by 0.009 eV or less in HSE06-D3(BJ) and RPBE (under 1%), and by 0.031 eV in rev-vdW-DF2 (3%). In the 38 quickest of 64 cases that were repeated whole, r²SCAN+rVV10's values differed by a median 0.013 eV (1%). But three of those searches ended with another path or site, and had values up to fourfold, or 1.5 eV, apart. RPBE has no dispersion term, so can put a state that dispersion binds, as it does a large adsorbed molecule, far too high. The methods' agreement is therefore also counted without it."], "members": [{"member": "La", "r²SCAN+rVV10": 1.39, "HSE06-D3(BJ)": 1.55, "rev-vdW-DF2": 1.33, "RPBE": 2.31}, {"member": "Sc", "note": "Its own record lists a doubt. Its saddle is very loose, or another motion's.", "r²SCAN+rVV10": 0.92, "HSE06-D3(BJ)": 0.98, "rev-vdW-DF2": 0.92, "RPBE": 2.24}, {"member": "Y", "r²SCAN+rVV10": 1.04, "HSE06-D3(BJ)": 1.09, "rev-vdW-DF2": 0.98, "RPBE": 2.55}], "agreement": {"margin": 0.03, "all methods but RPBE": {"on_each_member's_sign": {"agree": 3, "disagree": 0}, "on_each_pair's_order": {"agree": 3, "disagree": 0}}, "all methods": {"on_each_member's_sign": {"agree": 3, "disagree": 0}, "on_each_pair's_order": {"agree": 2, "disagree": 1}}, "HSE06-D3(BJ) against r²SCAN+rVV10": {"on_each_member's_sign": {"agree": 3, "disagree": 0}, "on_each_pair's_order": {"agree": 3, "disagree": 0}, "mean_difference": 0.09, "mean_absolute_difference_as_percent_of_the_mean_size": 8.1, "mean_absolute_difference_in_changes_between_members_as_percent_of_their_mean_size": 23.4}, "rev-vdW-DF2 against r²SCAN+rVV10": {"on_each_member's_sign": {"agree": 3, "disagree": 0}, "on_each_pair's_order": {"agree": 3, "disagree": 0}, "mean_difference": -0.04, "mean_absolute_difference_as_percent_of_the_mean_size": 3.6, "mean_absolute_difference_in_changes_between_members_as_percent_of_their_mean_size": 12.8}, "RPBE against r²SCAN+rVV10": {"on_each_member's_sign": {"agree": 3, "disagree": 0}, "on_each_pair's_order": {"agree": 2, "disagree": 1}, "mean_difference": 1.25, "mean_absolute_difference_as_percent_of_the_mean_size": 111.9, "mean_absolute_difference_in_changes_between_members_as_percent_of_their_mean_size": 125.5}}}, {"quantity": "the saddle's energy from the gas, in eV", "methods_and_checks": ["Plane-wave PAW DFT on slabs in VASP 6.6.1, with no zero-point terms. A learned potential proposed the structures, r²SCAN+rVV10 converged them, and any other method is a single point on those. This sort of step missed our check against measurements. Against 4 measured apparent activation energies, of silanes with silica's OH and of water with Al–CH₃, with zero-point terms added, r²SCAN+rVV10 was off by 0.27 eV on average (31% of their mean size), and too low in 2. On the same structures the error was 0.26 eV (30%) in HSE06-D3(BJ), 0.28 eV (33%) in rev-vdW-DF2, 0.48 eV (56%) in RPBE. Of 5 differences over 0.3 eV between those cases, r²SCAN+rVV10 had the right sign in 3, and was off by 0.45 eV (55%) on average. One reference was measured in supercritical CO₂, and one is our slope through two measured rates. No barrier of a metal precursor, or on a nitride, was checked. As a rough test of energies, one molecule's ligand exchanges in r²SCAN+rVV10 released this share of a whole cycle's measured heat, which includes the film's condensation: 72% for Al₂O₃. These checks, and any counts of repeated searches, are from calculations in our DFT code, another code. On our DFT code's structures for 81 cases, VASP's barriers and energies differed from that code's by a mean 0.016 eV in r²SCAN+rVV10 (1.4% of their mean size), by 0.009 eV or less in HSE06-D3(BJ) and RPBE (under 1%), and by 0.031 eV in rev-vdW-DF2 (3%). In the 38 quickest of 64 cases that were repeated whole, r²SCAN+rVV10's values differed by a median 0.013 eV (1%). But three of those searches ended with another path or site, and had values up to fourfold, or 1.5 eV, apart. RPBE has no dispersion term, so can put a state that dispersion binds, as it does a large adsorbed molecule, far too high. The methods' agreement is therefore also counted without it."], "members": [{"member": "La", "r²SCAN+rVV10": -0.08, "HSE06-D3(BJ)": -0.2, "rev-vdW-DF2": 0.04, "RPBE": 2.31}, {"member": "Sc", "note": "Its own record lists a doubt. Its saddle is very loose, or another motion's.", "r²SCAN+rVV10": 0.06, "HSE06-D3(BJ)": -0.21, "rev-vdW-DF2": 0.17, "RPBE": 2.24}, {"member": "Y", "r²SCAN+rVV10": 0.01, "HSE06-D3(BJ)": -0.13, "rev-vdW-DF2": 0.14, "RPBE": 2.55}], "agreement": {"margin": 0.03, "all methods but RPBE": {"on_each_member's_sign": {"agree": 0, "disagree": 3}, "on_each_pair's_order": {"agree": 1, "disagree": 1, "too_close_to_tell": 1}}, "all methods": {"on_each_member's_sign": {"agree": 0, "disagree": 3}, "on_each_pair's_order": {"agree": 1, "disagree": 2}}, "HSE06-D3(BJ) against r²SCAN+rVV10": {"on_each_member's_sign": {"agree": 1, "disagree": 1, "too_close_to_tell": 1}, "on_each_pair's_order": {"agree": 1, "disagree": 1, "too_close_to_tell": 1}, "mean_difference": -0.177, "mean_absolute_difference_as_percent_of_the_mean_size": 353.3, "mean_absolute_difference_in_changes_between_members_as_percent_of_their_mean_size": 107.1}, "rev-vdW-DF2 against r²SCAN+rVV10": {"on_each_member's_sign": {"agree": 1, "disagree": 1, "too_close_to_tell": 1}, "on_each_pair's_order": {"agree": 2, "disagree": 0, "too_close_to_tell": 1}, "mean_difference": 0.12, "mean_absolute_difference_as_percent_of_the_mean_size": 240.0, "mean_absolute_difference_in_changes_between_members_as_percent_of_their_mean_size": 14.3}, "RPBE against r²SCAN+rVV10": {"on_each_member's_sign": {"agree": 1, "disagree": 1, "too_close_to_tell": 1}, "on_each_pair's_order": {"agree": 1, "disagree": 2}, "mean_difference": 2.37, "mean_absolute_difference_as_percent_of_the_mean_size": 4740.0, "mean_absolute_difference_in_changes_between_members_as_percent_of_their_mean_size": 257.1}}}, {"quantity": "the adsorption energy, in eV", "methods_and_checks": ["Plane-wave PAW DFT on slabs in VASP 6.6.1, with no zero-point terms. A learned potential proposed the structures, r²SCAN+rVV10 converged them, and any other method is a single point on those. This sort of step missed our check against measurements. Against 4 measured apparent activation energies, of silanes with silica's OH and of water with Al–CH₃, with zero-point terms added, r²SCAN+rVV10 was off by 0.27 eV on average (31% of their mean size), and too low in 2. On the same structures the error was 0.26 eV (30%) in HSE06-D3(BJ), 0.28 eV (33%) in rev-vdW-DF2, 0.48 eV (56%) in RPBE. Of 5 differences over 0.3 eV between those cases, r²SCAN+rVV10 had the right sign in 3, and was off by 0.45 eV (55%) on average. One reference was measured in supercritical CO₂, and one is our slope through two measured rates. No barrier of a metal precursor, or on a nitride, was checked. As a rough test of energies, one molecule's ligand exchanges in r²SCAN+rVV10 released this share of a whole cycle's measured heat, which includes the film's condensation: 72% for Al₂O₃. These checks, and any counts of repeated searches, are from calculations in our DFT code, another code. On our DFT code's structures for 81 cases, VASP's barriers and energies differed from that code's by a mean 0.016 eV in r²SCAN+rVV10 (1.4% of their mean size), by 0.009 eV or less in HSE06-D3(BJ) and RPBE (under 1%), and by 0.031 eV in rev-vdW-DF2 (3%). In the 38 quickest of 64 cases that were repeated whole, r²SCAN+rVV10's values differed by a median 0.013 eV (1%). But three of those searches ended with another path or site, and had values up to fourfold, or 1.5 eV, apart. RPBE has no dispersion term, so can put a state that dispersion binds, as it does a large adsorbed molecule, far too high. The methods' agreement is therefore also counted without it."], "members": [{"member": "La", "note": "In its adsorbed state a ligand has slipped on its centre.", "r²SCAN+rVV10": -1.47, "HSE06-D3(BJ)": -1.75, "rev-vdW-DF2": -1.28, "RPBE": 1.0}, {"member": "Sc", "note": "Its own record lists a doubt.", "r²SCAN+rVV10": -0.86, "HSE06-D3(BJ)": -1.0, "rev-vdW-DF2": -0.74, "RPBE": 0.45}, {"member": "Y", "note": "In its adsorbed state a ligand has slipped on its centre.", "r²SCAN+rVV10": -1.02, "HSE06-D3(BJ)": -1.23, "rev-vdW-DF2": -0.84, "RPBE": 1.43}], "agreement": {"margin": 0.03, "all methods but RPBE": {"on_each_member's_sign": {"agree": 3, "disagree": 0}, "on_each_pair's_order": {"agree": 3, "disagree": 0}}, "all methods": {"on_each_member's_sign": {"agree": 0, "disagree": 3}, "on_each_pair's_order": {"agree": 1, "disagree": 2}}, "HSE06-D3(BJ) against r²SCAN+rVV10": {"on_each_member's_sign": {"agree": 3, "disagree": 0}, "on_each_pair's_order": {"agree": 3, "disagree": 0}, "mean_difference": -0.21, "mean_absolute_difference_as_percent_of_the_mean_size": 18.8, "mean_absolute_difference_in_changes_between_members_as_percent_of_their_mean_size": 23.0}, "rev-vdW-DF2 against r²SCAN+rVV10": {"on_each_member's_sign": {"agree": 3, "disagree": 0}, "on_each_pair's_order": {"agree": 3, "disagree": 0}, "mean_difference": 0.163, "mean_absolute_difference_as_percent_of_the_mean_size": 14.6, "mean_absolute_difference_in_changes_between_members_as_percent_of_their_mean_size": 11.5}, "RPBE against r²SCAN+rVV10": {"on_each_member's_sign": {"agree": 0, "disagree": 3}, "on_each_pair's_order": {"agree": 1, "disagree": 2}, "mean_difference": 2.08, "mean_absolute_difference_as_percent_of_the_mean_size": 186.0, "mean_absolute_difference_in_changes_between_members_as_percent_of_their_mean_size": 190.2}}}, {"quantity": "the reaction energy, in eV", "methods_and_checks": ["Plane-wave PAW DFT on slabs in VASP 6.6.1, with no zero-point terms. A learned potential proposed the structures, r²SCAN+rVV10 converged them, and any other method is a single point on those. This sort of step missed our check against measurements. Against 4 measured apparent activation energies, of silanes with silica's OH and of water with Al–CH₃, with zero-point terms added, r²SCAN+rVV10 was off by 0.27 eV on average (31% of their mean size), and too low in 2. On the same structures the error was 0.26 eV (30%) in HSE06-D3(BJ), 0.28 eV (33%) in rev-vdW-DF2, 0.48 eV (56%) in RPBE. Of 5 differences over 0.3 eV between those cases, r²SCAN+rVV10 had the right sign in 3, and was off by 0.45 eV (55%) on average. One reference was measured in supercritical CO₂, and one is our slope through two measured rates. No barrier of a metal precursor, or on a nitride, was checked. As a rough test of energies, one molecule's ligand exchanges in r²SCAN+rVV10 released this share of a whole cycle's measured heat, which includes the film's condensation: 72% for Al₂O₃. These checks, and any counts of repeated searches, are from calculations in our DFT code, another code. On our DFT code's structures for 81 cases, VASP's barriers and energies differed from that code's by a mean 0.016 eV in r²SCAN+rVV10 (1.4% of their mean size), by 0.009 eV or less in HSE06-D3(BJ) and RPBE (under 1%), and by 0.031 eV in rev-vdW-DF2 (3%). In the 38 quickest of 64 cases that were repeated whole, r²SCAN+rVV10's values differed by a median 0.013 eV (1%). But three of those searches ended with another path or site, and had values up to fourfold, or 1.5 eV, apart. RPBE has no dispersion term, so can put a state that dispersion binds, as it does a large adsorbed molecule, far too high. The methods' agreement is therefore also counted without it."], "members": [{"member": "La", "r²SCAN+rVV10": -0.64, "HSE06-D3(BJ)": -0.91, "rev-vdW-DF2": -0.6, "RPBE": 0.46}, {"member": "Sc", "note": "Its own record lists a doubt.", "r²SCAN+rVV10": -0.83, "HSE06-D3(BJ)": -1.1, "rev-vdW-DF2": -0.8, "RPBE": 0.12}, {"member": "Y", "r²SCAN+rVV10": -0.74, "HSE06-D3(BJ)": -1.02, "rev-vdW-DF2": -0.74, "RPBE": 0.27}], "agreement": {"margin": 0.03, "all methods but RPBE": {"on_each_member's_sign": {"agree": 3, "disagree": 0}, "on_each_pair's_order": {"agree": 3, "disagree": 0}}, "all methods": {"on_each_member's_sign": {"agree": 0, "disagree": 3}, "on_each_pair's_order": {"agree": 3, "disagree": 0}}, "HSE06-D3(BJ) against r²SCAN+rVV10": {"on_each_member's_sign": {"agree": 3, "disagree": 0}, "on_each_pair's_order": {"agree": 3, "disagree": 0}, "mean_difference": -0.273, "mean_absolute_difference_as_percent_of_the_mean_size": 37.1, "mean_absolute_difference_in_changes_between_members_as_percent_of_their_mean_size": 5.3}, "rev-vdW-DF2 against r²SCAN+rVV10": {"on_each_member's_sign": {"agree": 3, "disagree": 0}, "on_each_pair's_order": {"agree": 3, "disagree": 0}, "mean_difference": 0.0233, "mean_absolute_difference_as_percent_of_the_mean_size": 3.2, "mean_absolute_difference_in_changes_between_members_as_percent_of_their_mean_size": 21.1}, "RPBE against r²SCAN+rVV10": {"on_each_member's_sign": {"agree": 0, "disagree": 3}, "on_each_pair's_order": {"agree": 3, "disagree": 0}, "mean_difference": 1.02, "mean_absolute_difference_as_percent_of_the_mean_size": 138.5, "mean_absolute_difference_in_changes_between_members_as_percent_of_their_mean_size": 78.9}}}]}